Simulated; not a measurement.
{"reaction": "[BBr3]2 → 2 BBr3", "what": "Splitting the dimer of boron tribromide, in the gas", "about": "Each species is calculated as one uncharged molecule in vacuum, in its lowest form found, whatever its form in a real solid, liquid or vapour. Molecules are chosen to fill series, and some have never been made.", "series": ["Splitting the dimer of MBr3, in the gas", "Splitting the dimer of BZ3, in the gas"], "method": {"program": "The DFT code, in Gaussian basis sets, with all electrons and scalar relativity (X2C).", "structures": "Shapes, conformers and spins were searched with the learned potential OrbMol-v2. The lowest few of each spin were then relaxed in PBE0-D3(BJ), which also gave the harmonic vibrations. That used x2c-TZVPPall on C and H, and the energies' basis on other atoms.", "energies": "Single points on those structures, each with a search for lower electronic states, in x2c-TZVPPall (quadruple zeta from K on) with added diffuse functions, and with no counterpoise correction. Open shells are unrestricted, and so is a singlet where that lowers it. Each species has the spin that is lowest in ωB97M-V, which is the main method. ωB97M(2) is a double hybrid.", "CCSD(T)": "On restricted Hartree–Fock orbitals, in x2c-TZVPPall, plus MP2's change on going to x2c-QZVPPall with added diffuse functions. Hf to Hg instead have cc-pwCVTZ-PP and cc-pwCVQZ-PP, with core potentials. The valence is correlated, with any shells just under it, and the rest is frozen. It isn't extrapolated to a complete basis.", "thermal_terms": "An ideal gas at 1 bar, of rigid rotors with PBE0-D3(BJ)'s unscaled harmonic vibrations. The entropy of modes under about 100 cm⁻¹ is damped by Grimme's formula. Only one conformer counts, so entropies and free energies of floppy molecules are rough. All the methods share these terms, and the spin–orbit shift.", "charges_and_bond_orders": "Intrinsic charges and spin populations come from the DFT code's own form of intrinsic atomic orbitals, and bond orders are Wiberg–Mayer indices in similar orbitals.", "spin_orbit_coupling": "Only degenerate radicals' first-order lowering is counted, from their PBE0 orbitals, or for a free atom from the DFT code's built-in PBE atom."}, "check_against_measurements": "This reaction counts as unchecked, as the check had too few cases like it. On 20 measured enthalpies of splitting dimers (halides of Li, Na, K, Al, Ga, In, Sn and Fe, and Al2Me6), ωB97M-V is off by a mean of 5 kJ/mol (3.1%), and passes the marks that were set beforehand.", "check_of_the_search": "Of 139 random reactions that were searched again, with 2.5 times the effort and other random starts, 0 of 263 species and 2 of 32 saddles came out over 4 kJ/mol lower. The largest fall in a barrier was 41 kJ/mol (13%). The reaction enthalpies moved by a mean of 0.1 kJ/mol (0.04%). That leaves out 1 whose repeat hadn't ended.", "products_less_reactants": {"enthalpy_at_298_K_kJ_per_mol": {"ωB97M-V": 10.4, "PBE0-D3(BJ)": 10.9, "r²SCAN-D4": 7.6, "ωB97M(2)": 9.4, "CCSD(T)": 11.2}, "agreement": "The 5 values agree on its sign. They span 4 kJ/mol, or 34% of ωB97M-V's.", "its_parts_kJ_per_mol": {"ωB97M-V electronic energy": 15.3, "spin–orbit shift": 0.0, "PBE0-D3(BJ) zero-point energy": -0.7, "heating to 298 K": -4.2}, "PBE0-D3(BJ)_entropy_at_298_K_J_per_mol_K": 138, "ωB97M-V_Gibbs_energy_at_1_bar_kJ_per_mol": {"298 K": -31, "500 K": -64, "700 K": -98}, "D3(BJ)_dispersion's_part_of_PBE0's_value_kJ_per_mol": 16.1}, "ceilings_on_the_rate": {"method": "A rough ceiling, as no path was searched: the equilibrium constant, times the rate at which the two products would rejoin if every collision of hard spheres 5 Å across did so, and at most kT/h. A barrier to rejoining, a change of spin or the need to line up makes the real rate lower, perhaps by powers of ten. It's the forward rate alone, in the high-pressure limit, so a small molecule at a reactor's pressure can be far slower, and a surface far faster. The rates aren't checked against measurements, and an error of 10 kJ/mol changes one 8-fold at 300 °C. The methods share their entropies, whose error can be tenfold too, and isn't in the spread.", "200 °C": "In every method it's at the cap that kT/h sets, 10^13.0 per s, so the energies don't limit it.", "300 °C": "In every method it's at the cap that kT/h sets, 10^13.1 per s, so the energies don't limit it.", "400 °C": "In every method it's at the cap that kT/h sets, 10^13.1 per s, so the energies don't limit it."}, "species": [{"species": "[BBr3]2", "name": "boron tribromide dimer", "formula": "B2Br6", "spin": "singlet", "starts_relaxed": {"by the learned potential": 40, "by DFT, until clearly higher": 7}, "in_PBE0-D3(BJ)": {"bonds_to_the_centre": [{"ligand": "Br", "count": 6, "distances_Å": {"B–Br": 1.892}, "bond_order": 1.24, "relaxed_force_constant_N_per_m": 293, "ligand's_intrinsic_charge_e": 0.02}], "angles_degrees": {"Br–B–Br": [120]}, "distance_between_the_centres_Å": 4.063, "bond_order_between_the_centres": 0.0, "centre's_charge_e": {"intrinsic": -0.06, "Bader": 1.67}, "dipole_moment_D": 0.06, "highest_filled_level_eV": -8.24, "orbital_gap_eV": 6.12, "zero_point_energy_kJ_per_mol": 32.2, "entropy_at_298_K_J_per_mol_K": 510, "strongest_harmonic_infrared_bands_[cm⁻¹,km/mol]": [[378, 5], [836, 488], [842, 459]], "atoms_Å": "B 0.000 0.000 0.000; Br 0.661 -1.640 0.674; Br -1.742 0.586 0.456; Br 1.089 1.066 -1.129; B 0.263 -1.454 -3.785; Br -1.438 -1.746 -2.997; Br 1.738 -2.520 -3.269; Br 0.474 -0.102 -5.094"}}, {"species": "BBr3", "name": "boron tribromide", "formula": "BBr3", "spin": "singlet", "starts_relaxed": {"by the learned potential": 16, "by DFT, until clearly higher": 3}, "in_PBE0-D3(BJ)": {"bonds_to_the_centre": [{"ligand": "Br", "count": 3, "distances_Å": {"B–Br": 1.894}, "bond_order": 1.24, "relaxed_force_constant_N_per_m": 291, "ligand's_intrinsic_charge_e": 0.02}], "angles_degrees": {"Br–B–Br": [120]}, "centre's_charge_e": {"intrinsic": -0.05, "Bader": 1.67}, "dipole_moment_D": 0.0, "highest_filled_level_eV": -8.27, "orbital_gap_eV": 6.2, "zero_point_energy_kJ_per_mol": 15.8, "entropy_at_298_K_J_per_mol_K": 324, "strongest_harmonic_infrared_bands_[cm⁻¹,km/mol]": [[834, 570]], "atoms_Å": "B 0.000 0.000 0.000; Br 0.045 -1.893 -0.015; Br -1.156 0.911 1.192; Br 1.111 0.983 -1.178"}}], "notes_on_the_results": {"remarks": ["The lowest dimer found is a loose pair, with no bonded bridge."]}, "run_times": ["search over shapes, conformers and spins, with the learned potential OrbMol-v2, 2 runs (4 to 8 atoms): 16 to 52 s each on 4 vCPUs (AMD EPYC).", "PBE0-D3(BJ) relaxations and vibrations, in the DFT code (8 atoms): 1,964 s on 8 vCPUs (AMD EPYC).", "single points in four functionals, with PBE0's charges and bond orders, in the DFT code (8 atoms): 145 s on 8 vCPUs (AMD EPYC).", "PBE0-D3(BJ) relaxations and vibrations, in the DFT code (4 atoms): 361 s on 4 vCPUs (AMD EPYC).", "single points in four functionals, with PBE0's charges and bond orders, in the DFT code (4 atoms): 73 s on 4 vCPUs (AMD EPYC).", "CCSD(T) in a triple-zeta basis, and MP2 in a quadruple-zeta one, in the DFT code (8 atoms): 16 s on one H200.", "CCSD(T) in a triple-zeta basis, and MP2 in a quadruple-zeta one, in the DFT code (4 atoms): 27 s on 8 vCPUs (AMD EPYC)."]}